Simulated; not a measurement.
{"formula": "Sc2Zn2Al", "space_group": "P4/mbm", "property": "relaxed structure and formation energy", "method": {"name": "r²SCAN", "program": "dft", "known_error": "On alloys and other crystals with few anions or none in our tests, it missed measured formation enthalpies by 0.05 eV per atom and volumes by 1.5% on average. Its competing phases and elements may have used any of our builds. Put on one zero, their energies agreed within 0.13 meV per atom in nine of ten, but about one magnetic run in fifty ended in another state."}, "notes": ["A learned potential took the relaxation's first steps, and DFT finished it. No distortion of lower symmetry was looked for, except any that an order of spins or orbitals brings, so the crystal may be unstable against one.", "The hull is built from a list of measured and predicted phases of these elements, in the same method. Most of those were relaxed by a learned potential and then loosely by DFT, which in a few left the potential's cell as it was.", "In our tests the cohesive energies of 22 transition metals missed by 0.4 eV per atom on average, and a compound carries its elements' errors in proportion.", "The states at the Fermi level are averaged over about 0.1 eV.", "The formation energy is relative to hcp Sc (ferromagnetic in r²SCAN, unlike the real metal; the moments lower that metal by about 40 meV per Sc atom), hcp Zn and fcc Al.", "Our list of phases has no other structure of this formula, so none was compared."], "structure": {"cell": {"a": 6.735, "c": 4.054}, "sites": [["Sc", "4g", 0.1702, 0.6702, 0], ["Zn", "4h", 0.3704, 0.8704, 0.5], ["Al", "2b", 0, 0, 0.5]], "relaxed_in": "r²SCAN", "before_relaxation": {"source": "a calculated one from the Alexandria database", "space_group": "P4/mbm", "cell": {"a": 6.817, "c": 4.022}, "sites": [["Sc", "4g", 0.17, 0.67, 0], ["Zn", "4h", 0.37, 0.87, 0.5], ["Al", "2b", 0, 0, 0.5]]}}, "values": {"formation_energy_eV_per_atom": -0.421, "energy_above_hull_meV_per_atom": 35, "cohesive_energy_eV_per_atom": 3.34, "band_gap_eV": 0.0, "states_at_fermi_level_per_eV_per_atom": 0.62, "unenhanced_sommerfeld_coefficient_mJ_per_K2_per_mol_of_atoms": 1.46, "density_g_per_cm3": 4.47, "volume_Å3_per_atom": 18.39, "magnetic_order": "none", "dimensions_of_bonding": 3, "is_polar": false, "nearest_neighbours_Å": {"Zn–Zn": 2.47, "Zn–Al": 2.64, "Sc–Zn": 2.78}, "neighbours": {"Sc": "6 Zn (2 at 2.78 and 4 at 2.87 Å), 4 Al at 3.22 Å and 5 Sc (1 at 3.24 and 4 at 3.53 Å)", "Zn": "1 Zn at 2.47 Å, 2 Al at 2.64 Å and 6 Sc (2 at 2.78 and 4 at 2.87 Å)", "Al": "4 Zn at 2.64 Å and 8 Sc at 3.22 Å [cuboctahedron]"}, "lowest_mixture_of_other_formulas": [{"formula": "ScZnAl", "space_group": "P6_3mc", "share_of_atoms": 0.6, "formation_energy_eV_per_atom": -0.489, "structure_is_from": "our own calculations"}, {"formula": "ScZn", "space_group": "Pm-3m", "share_of_atoms": 0.4, "formation_energy_eV_per_atom": -0.407, "structure_is_from": "the Materials Project"}], "energy_above_that_mixture_meV_per_atom": 35}, "notes_on_the_results": {"notes": ["No lower state came from starting with parallel or opposed spins."]}, "run_times": {"relaxation_and_ground_state": ["The learned potential PET-MAD, first guess at the structure, which DFT may not use (10 atoms): 11 s on 4 vCPUs (Intel Xeon).", "r²SCAN single point, 9 runs (10 atoms): from 9 s (192 k-points, light settings) to 29 s (180 k-points, spin-polarised, light settings) on 4 vCPUs, summing to 2.4 min.", "r²SCAN single point, 3 runs (20 atoms, 96 k-points, spin-polarised, light settings): 8 to 11 s each on 16 vCPUs (AMD EPYC), summing to 27 s.", "r²SCAN relaxation (10 atoms, 192 k-points, 6 steps): 22 s on 4 vCPUs (AMD EPYC).", "r²SCAN single point with band energies (10 atoms, 224 k-points, bands at 138 k-points): 7 s on 16 vCPUs (AMD EPYC).", "Together these used 21 vCPU-minutes."]}}